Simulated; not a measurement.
{"formula": "Mg3In3Sn", "space_group": "P6_3/m", "property": "optical response and colour of a metal", "method": {"name": "r²SCAN", "program": "dft", "known_error": "In our tests on 21 metals, its reflectance near 633 nm missed the measured one by 4 percentage points in the median, but by 19 to 28 in copper, TiN and AuAl₂, and in an earlier test by 38 in VN."}, "notes": ["The spectrum is that of independent particles, without local fields or spin–orbit coupling. The free electrons' damping isn't calculated, but taken as 0.1 eV. The transitions between bands are smeared by 0.1 eV, and their lifetimes, which would smooth peaks and dips, are left out.", "A reflectance is a flat surface's at normal incidence, and the colour is that of its mirror reflection in daylight. They and ε are means over polarisations. The film is free-standing and has that mean ε, and the sunlight is AM1.5G. The sphere is far smaller than the wavelength, and a value for a range is a mean over photon energy.", "The lowest plasmon is taken as the first energy at which ε₁ rises through zero with an ε₂ under 2, or under 5 if that zero is sharp. The strongest peak of energy loss can lie far higher. Over 8 eV ε₁ often grazes zero, so the plasmon can be many eV wide, and another zero could have counted. Its energy hasn't been tested against measurement."], "values": {"unscreened_plasma_energy_of_free_electrons_eV": 6.07, "least_unscreened_plasma_energy_over_polarisations_eV": 5.91, "polarisation_of_plasmon_and_onset": "none, as they are those of the mean ε", "lowest_plasmon_eV": 11.6, "interband_onset_eV": null, "reflectance_percent": {"450 nm": 90, "550 nm": 90, "633 nm": 90, "650 nm": 90}, "permittivity_at_633_nm": {"ε1": -41, "ε2": 16}, "interband_ε2": {"0.5 eV": 264, "0.75 eV": 155, "1 eV": 93, "1.25 eV": 56, "1.5 eV": 35, "2 eV": 14, "3 eV": 4.1, "5 eV": 1.0}, "plasmonic_quality_−ε1/ε2_at_633_nm": 2.6, "colour_CIELAB": {"L*": 96, "a*": 0, "b*": 0, "C*": 0}, "sunlight_absorbed_by_an_opaque_piece_percent": 11, "daylight_through_a_10_nm_film_percent": 15, "width_of_hyperbolic_range_eV": 0.0, "absorption_of_a_small_sphere_in_water_um2_per_um3": {"400 to 700 nm": 3.8, "700 to 1350 nm": 1.0}, "mean_interband_ε2_from_800_to_2500_nm": 108}, "structure": {"cell": {"a": 8.414, "c": 5.53}, "sites": [["Mg", "6h", 0.0478, 0.24, 0.25], ["In", "6h", 0.4632, 0.3651, 0.25], ["Sn", "2c", "1/3", "2/3", 0.25]], "relaxed_in": "r²SCAN", "starting_structure": "a calculated one from the Alexandria database"}, "ground_state": {"method": "r²SCAN", "program": "dft", "energy_above_hull_meV_per_atom": 142, "magnetic_order": "none"}, "notes_on_the_results": {"notes": ["The free electrons' plasma energy is 6.07 eV (6.2 across c and 5.9 along c). With the transitions between bands, the lowest plasmon lies at 11.60 eV, where the mean ε₁ rises through zero and ε₂, with the free electrons' part, is 0.10.", "The mean ε₂ of the transitions between bands is already over 1 at 0.3 eV, the lowest energy that is looked at, so no onset is given. A clear window, in which it stays under 1 just above the plasmon, is looked for only where the plasmon lies under 5 eV.", "The absorption of a small sphere of it in water has no strong, clear peak between 0.5 and 5 eV, but rises to 112 μm² per μm³ by 5 eV. The sphere's plasmon needs ε₁ near −3.5 and a small ε₂."]}, "run_times": {"this_property": ["r²SCAN single point with independent-particle optics (14 atoms, 200 k-points, 181 bands, k·p interpolation between the k-points): 2.2 min on 4 vCPUs (Intel Xeon)."]}}